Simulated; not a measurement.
{"formula": "Fe7Sn8", "space_group": "P2/m", "property": "magnetic moments under pressure", "method": {"name": "r²SCAN, from cells of slightly less and more volume with the shape and atoms relaxed, at 0 K", "program": "dft", "known_error": "In our tests of r²SCAN on three strongly magnetic metals, the net moment's fall with pressure was within 12% of the measured one in two of them, but three times too small in YFe₂, and in 29 crystals whose d ln m/d ln V was 1 or more, another meta-GGA found no magnetic order in half, and typically differed by a factor of two in the rest."}, "notes": ["The values leave out spin–orbit coupling.", "The remaining notes are on the crystal's structure and ground state.", "r²SCAN puts the magnetic metals Cr, Fe and Co too low in energy beside many of their compounds, so one that has been made can seem unstable, most of all where that element is among its competing phases. r²SCAN puts grey tin, the reference for Sn, about 0.1 eV per atom too far below white tin, the metal (against the real difference in Mehl et al., arXiv:2010.07168). So a metal's formation energy can be about 0.1 eV too high for each Sn atom, as our fit to measured intermetallics also finds, with a wide scatter. That changes its energy above the hull only where elemental Sn is a competing phase.", "r²SCAN can give a metal moments that are too large, or that the real one lacks, and can choose the wrong order."], "values": {"log_moment_slope_with_log_volume": 0.82, "hydrostatic_bulk_modulus_GPa": 84.8}, "structure": {"cell": {"a": 5.315, "b": 4.329, "c": 12.117, "beta": 97.47}, "sites": [["Fe", "1a", 0, 0, 0], ["Fe", "1d", 0.5, 0, 0], ["Fe", "1f", 0, 0.5, 0.5], ["Fe", "2m", 0.3074, 0, 0.2063], ["Fe", "2n", 0.1317, 0.5, 0.2935], ["Sn", "2m", 0.187, 0, 0.8085], ["Sn", "2m", 0.2417, 0, 0.4345], ["Sn", "2n", 0.2699, 0.5, 0.0724], ["Sn", "2n", 0.3722, 0.5, 0.6668]], "relaxed_in": "r²SCAN", "starting_structure": "a guess, made by putting other elements into another crystal's structure, and relaxing or resizing it with learned potentials"}, "ground_state": {"method": "r²SCAN", "program": "dft", "energy_above_hull_meV_per_atom": 129, "magnetic_order": "ferromagnetic"}, "notes_on_the_results": {"notes": ["With 2% less and more volume (steps of 0.02 in ln V), and the shape and atoms relaxed, in the same magnetic order, the pressure changes by +1.79 and −1.61 GPa, which is a bulk modulus of 84.8 GPa. Each 1% of volume changes a by 0.28%, b by 0.35% and c by 0.35%, and the angles too.", "The integral of the spin density's size, which is 1.37 μB per atom, changes by −1.66% when squeezed and by +1.62% when stretched, so d ln m/d ln V is 0.82. The net moment changes by −0.251 and +0.257 μB per formula unit."]}, "run_times": {"this_property": ["r²SCAN relaxation in a fixed cell, 9 runs (15 atoms, 320 k-points, spin-polarised): from 56 s (2 steps) to 2.2 min (4 steps) on 16 vCPUs, summing to 14 min."]}}